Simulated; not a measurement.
{"series": "Ti(N(CH3)2)2Cl2* + SiH3* → Ti(N(CH3)2)2Cl* + SiH3Cl*, on the clean faces of conductors", "what_changes": "the face", "about": "These values are gathered from the members' own records, and the series may have further members that aren't given here. A pair of members is compared in the methods that have both. The methods disagree on it if two put it in opposite orders, each by more than any stated margin, and it's otherwise too close to tell if one is within that margin. Signs are counted likewise. A percentage is null where the mean size is within the margin. Agreement between methods doesn't show that they're right.", "quantities": [{"quantity": "the reaction's energy, in eV", "methods_and_checks": ["Plane-wave PAW DFT. rev-vdW-DF2 made the structures and vibrations, from starts that learned potentials proposed, and r²SCAN+rVV10, optB88-vdW and RPBE are single points on those structures. optB88-vdW is close kin to rev-vdW-DF2, so their agreement shows little, and RPBE has no dispersion, so it binds large fragments too weakly. A star marks what is adsorbed. Each fragment is alone in its cell on a clean face, where a film that grows is crowded and rough. Energies are electronic, with no zero-point energy unless they say so. Against 9 binding energies of H, O and small molecules on Ru, Rh and Ir, derived from measurements, the mean absolute error was 0.33 eV (29% of the mean size) in rev-vdW-DF2, 0.49 (43%) in r²SCAN+rVV10, 0.33 (29%) in optB88-vdW and 0.29 (25%) in RPBE. In rev-vdW-DF2, all of them were too strong. RPBE's error is mostly that of NH₃ and two alkanes, which it binds too weakly or not at all. In rev-vdW-DF2, 7 differences between them of over 0.2 eV (0.61 on average) were 25% off, and 100% had the right sign. So rev-vdW-DF2 missed our pass mark (0.2 eV and 25%, with differences under 50% off and 85% right in sign). Trends between faces are barely tested. No measured case had a halogen, a precursor or a large ligand, or was on Mo or a compound. In all 26 whole reactions that were checked against tabulated enthalpies (of metal halides, carbonyls and RuO₄), all four methods put the way from the gaseous precursor to the film too far uphill, by a mean 1.6 to 1.9 eV a molecule (47% to 57% of the mean size). Their spread doesn't show this error, and how it's shared among the steps is unknown."], "members": [{"member": "C49-TiSi₂(021)", "note": "SiH3Cl* is taken as it lands from the gas, with no full bond from its Si to the slab. A form with one may be much lower, and may be the one in which it lands on another face.", "rev-vdW-DF2": 0.9, "r²SCAN+rVV10": 0.98, "optB88-vdW": 0.87, "RPBE": 0.68}, {"member": "C54-TiSi₂(111)", "note": "SiH3Cl* is taken as it lands from the gas, with no full bond from its Si to the slab. A form with one may be much lower, and may be the one in which it lands on another face. SiH3Cl* has a pose 0.24 eV lower in rev-vdW-DF2 that counts as broken, though its Si–H distance is only 1.93 Å, so its energy depends on where a bond is taken to end.", "rev-vdW-DF2": 0.85, "r²SCAN+rVV10": 0.96, "optB88-vdW": 0.81, "RPBE": 0.41}, {"member": "C54-TiSi₂(131)", "rev-vdW-DF2": 0.21, "r²SCAN+rVV10": 0.34, "optB88-vdW": 0.13, "RPBE": -0.11}, {"member": "Ti₅Si₃(0001)", "note": "Ti(N(CH3)2)2Cl2* has no spin in r²SCAN+rVV10, which would make the slab a stronger magnet. Its energy includes rev-vdW-DF2's change with spin less the clean slab's, of 0.00 eV. SiH3* has no spin in r²SCAN+rVV10, which would make the slab a stronger magnet. Its energy includes rev-vdW-DF2's change with spin less the clean slab's, of -0.02 eV. SiH3* had the program's warning on its electronic state: unconfirmed state. Ti(N(CH3)2)2Cl* has no spin in r²SCAN+rVV10, which would make the slab a stronger magnet. Its energy includes rev-vdW-DF2's change with spin less the clean slab's, of -0.04 eV. Ti(N(CH3)2)2Cl* had the program's warning on its electronic state: unconfirmed state. SiH3Cl* has no spin in r²SCAN+rVV10, which would make the slab a stronger magnet. Its energy includes rev-vdW-DF2's change with spin less the clean slab's, of -0.01 eV. SiH3Cl* had the program's warning on its electronic state: unconfirmed state.", "rev-vdW-DF2": 0.14, "r²SCAN+rVV10": 0.21, "optB88-vdW": 0.23, "RPBE": 0.07}], "agreement": {"margin": 0.05, "all methods but RPBE": {"on_each_member's_sign": {"agree": 4, "disagree": 0}, "on_each_pair's_order": {"agree": 4, "disagree": 1, "too_close_to_tell": 1}}, "all methods": {"on_each_member's_sign": {"agree": 3, "disagree": 1}, "on_each_pair's_order": {"agree": 4, "disagree": 1, "too_close_to_tell": 1}}, "r²SCAN+rVV10 against rev-vdW-DF2": {"on_each_member's_sign": {"agree": 4, "disagree": 0}, "on_each_pair's_order": {"agree": 5, "disagree": 0, "too_close_to_tell": 1}, "mean_difference": 0.0975, "mean_absolute_difference_as_percent_of_the_mean_size": 18.6, "mean_absolute_difference_in_changes_between_members_as_percent_of_their_mean_size": 7.2}, "optB88-vdW against rev-vdW-DF2": {"on_each_member's_sign": {"agree": 4, "disagree": 0}, "on_each_pair's_order": {"agree": 4, "disagree": 1, "too_close_to_tell": 1}, "mean_difference": -0.015, "mean_absolute_difference_as_percent_of_the_mean_size": 11.4, "mean_absolute_difference_in_changes_between_members_as_percent_of_their_mean_size": 17.8}, "RPBE against rev-vdW-DF2": {"on_each_member's_sign": {"agree": 3, "disagree": 1}, "on_each_pair's_order": {"agree": 4, "disagree": 1, "too_close_to_tell": 1}, "mean_difference": -0.263, "mean_absolute_difference_as_percent_of_the_mean_size": 50.0, "mean_absolute_difference_in_changes_between_members_as_percent_of_their_mean_size": 41.4}}}, {"quantity": "the barrier, as the rise from the reactants to the highest of them, the top and the products, in eV", "methods_and_checks": ["Plane-wave PAW DFT. rev-vdW-DF2 made the structures and vibrations, from starts that learned potentials proposed, and r²SCAN+rVV10, optB88-vdW and RPBE are single points on those structures. optB88-vdW is close kin to rev-vdW-DF2, so their agreement shows little, and RPBE has no dispersion, so it binds large fragments too weakly. A star marks what is adsorbed. Each fragment is alone in its cell on a clean face, where a film that grows is crowded and rough. Energies are electronic, with no zero-point energy unless they say so. Against 15 barriers of small molecules on Ru, Rh, Ir and NiAl, derived from measurements (three are those of functionals that match molecular beams, one of them RPBE), the mean absolute error was 0.41 eV (46% of the mean size) in rev-vdW-DF2, 0.50 (55%) in r²SCAN+rVV10, 0.35 (39%) in optB88-vdW and 0.16 (18%) in RPBE. On average rev-vdW-DF2 put the 7 from the gas 0.56 eV (77%) too low, the 5 splittings on the surface 0.29 eV (31%) too low and the 3 recombinations 0.28 eV (22%) too high. In rev-vdW-DF2, 29 differences between them of over 0.2 eV (0.87 on average) were 58% off, and 86% had the right sign. So rev-vdW-DF2 missed our pass mark (0.2 eV and 25%, with differences under 50% off and 85% right in sign). RPBE met it. Trends between faces are barely tested. No measured case had a halogen, a precursor or a large ligand, or was on Mo or a silicide. In all 26 whole reactions that were checked against tabulated enthalpies (of metal halides, carbonyls and RuO₄), all four methods put the way from the gaseous precursor to the film too far uphill, by a mean 1.6 to 1.9 eV a molecule (47% to 57% of the mean size). Their spread doesn't show this error, and how it's shared among the steps is unknown."], "members": [{"member": "C49-TiSi₂(021)", "note": "SiH3Cl* is taken as it lands from the gas, with no full bond from its Si to the slab. A form with one may be much lower, and may be the one in which it lands on another face.", "rev-vdW-DF2": 1.06, "r²SCAN+rVV10": 1.13, "optB88-vdW": 1.07, "RPBE": 1.13}, {"member": "C54-TiSi₂(111)", "note": "SiH3Cl* is taken as it lands from the gas, with no full bond from its Si to the slab. A form with one may be much lower, and may be the one in which it lands on another face. SiH3Cl* has a pose 0.24 eV lower in rev-vdW-DF2 that counts as broken, though its Si–H distance is only 1.93 Å, so its energy depends on where a bond is taken to end.", "rev-vdW-DF2": 1.15, "r²SCAN+rVV10": 1.26, "optB88-vdW": 1.22, "RPBE": 1.25}, {"member": "C54-TiSi₂(131)", "rev-vdW-DF2": 1.29, "r²SCAN+rVV10": 1.54, "optB88-vdW": 1.17, "RPBE": 1.07}, {"member": "Ti₅Si₃(0001)", "note": "Ti(N(CH3)2)2Cl2* has no spin in r²SCAN+rVV10, which would make the slab a stronger magnet. Its energy includes rev-vdW-DF2's change with spin less the clean slab's, of 0.00 eV. SiH3* has no spin in r²SCAN+rVV10, which would make the slab a stronger magnet. Its energy includes rev-vdW-DF2's change with spin less the clean slab's, of -0.02 eV. SiH3* had the program's warning on its electronic state: unconfirmed state. Ti(N(CH3)2)2Cl* has no spin in r²SCAN+rVV10, which would make the slab a stronger magnet. Its energy includes rev-vdW-DF2's change with spin less the clean slab's, of -0.04 eV. Ti(N(CH3)2)2Cl* had the program's warning on its electronic state: unconfirmed state. SiH3Cl* has no spin in r²SCAN+rVV10, which would make the slab a stronger magnet. Its energy includes rev-vdW-DF2's change with spin less the clean slab's, of -0.01 eV. SiH3Cl* had the program's warning on its electronic state: unconfirmed state. The top has no spin in r²SCAN+rVV10, which would make the slab a stronger magnet. Its energy includes rev-vdW-DF2's change with spin less the clean slab's, of -0.05 eV. The top had the program's warning on its electronic state: changed order, unconfirmed state. ", "rev-vdW-DF2": 0.92, "r²SCAN+rVV10": 1.05, "optB88-vdW": 0.97, "RPBE": 0.98}], "agreement": {"margin": 0.05, "all methods but RPBE": {"on_each_member's_sign": {"agree": 4, "disagree": 0}, "on_each_pair's_order": {"agree": 5, "disagree": 0, "too_close_to_tell": 1}}, "all methods": {"on_each_member's_sign": {"agree": 4, "disagree": 0}, "on_each_pair's_order": {"agree": 4, "disagree": 2}}, "r²SCAN+rVV10 against rev-vdW-DF2": {"on_each_member's_sign": {"agree": 4, "disagree": 0}, "on_each_pair's_order": {"agree": 6, "disagree": 0}, "mean_difference": 0.14, "mean_absolute_difference_as_percent_of_the_mean_size": 12.7, "mean_absolute_difference_in_changes_between_members_as_percent_of_their_mean_size": 46.7}, "optB88-vdW against rev-vdW-DF2": {"on_each_member's_sign": {"agree": 4, "disagree": 0}, "on_each_pair's_order": {"agree": 5, "disagree": 0, "too_close_to_tell": 1}, "mean_difference": 0.0025, "mean_absolute_difference_as_percent_of_the_mean_size": 5.7, "mean_absolute_difference_in_changes_between_members_as_percent_of_their_mean_size": 50.8}, "RPBE against rev-vdW-DF2": {"on_each_member's_sign": {"agree": 4, "disagree": 0}, "on_each_pair's_order": {"agree": 4, "disagree": 2}, "mean_difference": 0.0025, "mean_absolute_difference_as_percent_of_the_mean_size": 10.2, "mean_absolute_difference_in_changes_between_members_as_percent_of_their_mean_size": 80.8}}}]}